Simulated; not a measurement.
{"formula": "Na2YPaS4", "space_group": "P2/m", "property": "band gap", "method": {"name": "HSE06, without phonons or spin–orbit coupling", "program": "dft", "known_error": "In our tests HSE06 left no gap in two magnets that are measured to have one of about 1 eV or more."}, "notes": ["The calculation keeps the crystal's symmetry, so it could miss a gap that needs orbitals or charges to order, or atoms to pair.", "The remaining notes are on the crystal's structure and ground state.", "Few compounds of Pa have been made, so a missing competing phase is likelier than usual.", "A partly filled 5f shell has several states in r²SCAN, and a calculation can end in one that is up to 0.1 eV per atom above the lowest, with another gap and another ranking of the magnetic orders.", "r²SCAN puts the filled 5f levels of protactinium too high and the empty ones too low, which can close a gap.", "r²SCAN can give a metal moments that are too large, or that the real one lacks, and can choose the wrong order."], "caution": "The crystal's structure or ground state is in some doubt; see the notes after the results.", "values": {"band_gap_eV": 0.0}, "structure": {"cell": {"a": 6.94, "b": 3.941, "c": 7.082, "beta": 108.75}, "sites": [["Na", "1a", 0, 0, 0], ["Na", "1e", 0.5, 0.5, 0], ["Y", "1f", 0, 0.5, 0.5], ["Pa", "1g", 0.5, 0, 0.5], ["S", "2m", 0.2424, 0, 0.7313], ["S", "2n", 0.2503, 0.5, 0.2645]], "relaxed_in": "r²SCAN", "starting_structure": "a calculated one from the Alexandria database"}, "ground_state": {"method": "r²SCAN", "program": "dft", "energy_above_hull_meV_per_atom": 46, "band_gap_eV": 0.0, "band_gap_with_spin_orbit_eV": 0.0, "magnetic_order": "antiferromagnetic"}, "notes_on_the_results": {"notes": ["The remaining notes are on the crystal's structure and ground state.", "The ground state's moments on protactinium are the spins alone, without the orbital moments that spin–orbit coupling brings. The real moments on protactinium, and their order, may be quite different, or they may vanish.", "Spin–orbit coupling takes the ground state's density of states at the Fermi level from 0.20 to 0.31 per eV per atom."]}, "run_times": {"this_property": ["HSE06 single point with band energies (16 atoms, 40 k-points, bands at 6 k-points, spin-polarised): 28 min on 16 vCPUs (Intel Xeon).", "HSE06 single point with band energies (16 atoms, 40 k-points, bands at 6 k-points, spin-polarised): 6.0 min on 32 vCPUs (Intel Xeon).", "PBEsol+U single point, 4 runs (16 atoms, 8 k-points, spin-polarised): 11 to 54 s each on 4 vCPUs (Intel Xeon), summing to 98 s.", "PBEsol+U search for the lowest filling of the orbitals (16 atoms, 8 k-points, spin-polarised, light settings): 23 s on 4 vCPUs (Intel Xeon).", "Together these used 11 vCPU-hours."]}}